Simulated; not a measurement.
{"formula": "BaSrAg2Se2F2", "space_group": "P4mm", "property": "effective masses", "method": {"name": "r²SCAN without spin–orbit coupling or phonons, as the bare bands' conductivity masses, averaged over each edge's carriers at 300 K", "program": "The DFT code and BoltzTraP2 26.3.1", "known_error": "In our tests against HSE06 with spin–orbit coupling, r²SCAN's mean masses were 8% off for the electrons of 12 semiconductors and 13% off for the holes of nine, which were mostly too light."}, "notes": ["A carrier's mass is the harmonic mean over directions.", "The distance to the next band is the least at one k-point, among the states within 0.1 eV of the edge.", "Spin–orbit coupling splits a degenerate valence top, and can make the holes' density-of-states mass lighter.", "The remaining notes are on the crystal's structure and ground state.", "r²SCAN puts Cu's and Ag's filled d levels too high, so such a compound's gap is typically 0.6 to 1.1 eV too narrow, and can close."], "values": {"electron_mass_mₑ": 0.34, "electron_masses_by_direction_mₑ": {"in the ab plane": 0.3, "along c": 0.44}, "electron_density_of_states_mass_mₑ": 0.33, "effective_density_of_conduction_states_at_300_K_per_cm3": 4.7e+18, "conduction_bottom_at": "Γ", "distance_to_the_next_conduction_band_eV": 1.46, "hole_mass_mₑ": 0.96, "hole_masses_by_direction_mₑ": {"in the ab plane": 0.65, "along c": 34}, "hole_density_of_states_mass_mₑ": 3.0, "effective_density_of_valence_states_at_300_K_per_cm3": 1.3e+20, "valence_top_at": "Γ", "distance_to_the_next_valence_band_eV": 0.0}, "structure": {"cell": {"a": 4.256, "c": 9.424}, "sites": [["Ag", "2c", 0.5, 0, 0], ["Ba", "1a", 0, 0, 0.3513], ["Sr", "1b", 0.5, 0.5, 0.6582], ["Se", "1a", 0, 0, 0.8124], ["Se", "1b", 0.5, 0.5, 0.1905], ["F", "2c", 0.5, 0, 0.5182]], "relaxed_in": "r²SCAN", "starting_structure": "a calculated one from the Open Quantum Materials Database"}, "ground_state": {"method": "r²SCAN", "program": "dft", "energy_above_hull_meV_per_atom": 7, "magnetic_order": "none"}, "notes_on_the_results": {"notes": ["Two bands meet at the valence top."]}, "run_times": {"this_property": ["r²SCAN single point with band energies, 3 runs (8 atoms, 64 k-points): from 11 s (bands at 1 k-point) to 28 s (bands at 90 k-points) on 4 vCPUs (AMD EPYC), summing to 54 s.", "r²SCAN single point with band energies, 4 runs (8 atoms, 64 k-points): from 8 s (bands at 208 k-points) to 15 s (bands at 320 k-points) on 16 vCPUs (AMD EPYC), summing to 46 s.", "BoltzTraP2, band interpolation and Boltzmann transport (8 atoms, 3 bands, 565 irreducible k-points): 12 s on 4 vCPUs (Intel Xeon).", "Together these used 17 vCPU-minutes."]}}